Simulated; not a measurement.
{"formula": "PdSnS", "space_group": "P2_13", "property": "lattice thermal conductivity", "of": {"temperature_K": 300}, "method": {"name": "the phonons' Boltzmann equation with three-phonon, four-phonon and isotope scattering, and wave-like tunnelling between branches, on forces from r²SCAN", "program": "The DFT code, phono3py 4.13 and FourPhonon 1.3, with our own scripts for the force constants", "known_error": "In our test of r²SCAN near 300 K on 44 crystals that are bonded in three dimensions, it lay typically 13% above single crystals' measured values and 50% above polycrystals', and one in ten was off by a factor of 2."}, "notes": ["The conductivity is a mean over directions, for the perfect lattice as it is at 0 K, whether or not that survives to this temperature.", "The force constants were fitted to the forces in 90 randomly displaced supercells, with Born charges found by perturbation theory with r²SCAN.", "The strongest bonds set the cubic forces' share, which says little of a loosely held atom.", "The carriers' medians are weighted by the heat that each mode carries, and that of the free path needn't be the product of the other two. These medians follow whichever modes still carry the heat, so more scattering can raise them.", "Branches are counted from the lowest at each wavevector.", "The phonons' mesh has 729 wavevectors, and a listed mode's share of the heat is that of all its equivalent wavevectors together. The modes nearest Γ also stand for the longer waves that the mesh misses, so their shares, and those of the lowest frequencies, depend on the mesh.", "Tunnelling between branches is in the conductivity, and is left out of the shares of the heat and of the medians.", "The grains' walls are taken to scatter every phonon.", "The crystal is taken as perfectly ordered, and any mixing of its elements on one kind of site, as in a solid solution, would usually lower the conductivity, and greatly if their masses differ widely.", "Wavevectors q are in the reciprocal axes of the conventional cell.", "The values leave out spin–orbit coupling."], "caution": "The crystal's structure or ground state is in some doubt; see the notes after the results.", "values": {"conductivity_W_per_m_K": 12, "isotopically_pure_conductivity_W_per_m_K": 12, "conductivity_in_100_nm_grains_W_per_m_K": 5.2, "frequency_below_which_heat_is_carried_in_100_nm_grains_cm-1": {"50%": 60, "90%": 109}, "percent_of_heat_by_the_lowest_three_branches_in_100_nm_grains": 73, "lattice_thermal_diffusivity_mm2_per_s": 6.1, "isochoric_heat_capacity_MJ_per_m3_K": 1.97, "heat_carriers": {"median_free_path_nm": 150, "median_speed_km_per_s": 2.3, "median_lifetime_ps": 62, "percent_of_heat_capacity_that_carries_half_the_heat": 1.1}, "frequency_below_which_heat_is_carried_cm-1": {"50%": 47, "90%": 88}, "percent_of_heat_by_frequency_cm-1": {"0 to 40": 34, "40 to 60": 37, "60 to 80": 18, "80 to 100": 4, "100 to 120": 5, "over 120": 2}, "percent_of_heat_by_branch": {"1": 30, "2": 29, "3": 28, "4": 2, "5": 2, "6": 1, "7 to 36": 7}, "modes_that_carry_the_most_heat": [{"branch": 3, "at": "q = (1/9, 0, 0)", "equivalent_wavevectors": 6, "frequency_cm-1": 30, "speed_km_per_s": 4.9, "lifetime_ps": 160, "percent_of_heat": 8.4}, {"branch": 3, "at": "q = (1/9, 1/9, 0)", "equivalent_wavevectors": 12, "frequency_cm-1": 40, "speed_km_per_s": 4.5, "lifetime_ps": 79, "percent_of_heat": 6.2}, {"branch": 2, "at": "q = (1/9, 1/9, 0)", "equivalent_wavevectors": 12, "frequency_cm-1": 24, "speed_km_per_s": 2.7, "lifetime_ps": 160, "percent_of_heat": 4.6}, {"branch": 3, "at": "q = (1/9, 1/9, 1/9)", "equivalent_wavevectors": 8, "frequency_cm-1": 48, "speed_km_per_s": 4.3, "lifetime_ps": 84, "percent_of_heat": 3.6}, {"branch": 3, "at": "q = (2/9, 1/9, 1/9)", "equivalent_wavevectors": 24, "frequency_cm-1": 66, "speed_km_per_s": 3.6, "lifetime_ps": 31, "percent_of_heat": 2.3}, {"branch": 1, "at": "q = (2/9, 1/9, 1/9)", "equivalent_wavevectors": 24, "frequency_cm-1": 37, "speed_km_per_s": 2.3, "lifetime_ps": 66, "percent_of_heat": 2.2}, {"branch": 2, "at": "q = (1/3, 1/9, 1/9)", "equivalent_wavevectors": 24, "frequency_cm-1": 49, "speed_km_per_s": 2.2, "lifetime_ps": 77, "percent_of_heat": 2.1}, {"branch": 2, "at": "q = (2/9, 1/9, 1/9)", "equivalent_wavevectors": 24, "frequency_cm-1": 38, "speed_km_per_s": 2.4, "lifetime_ps": 56, "percent_of_heat": 2.0}], "heat_capacity_weighted_anharmonic_linewidth_percent_of_frequency": 0.61, "cubic_forces_at_classical_thermal_displacements_percent_of_harmonic": 18, "four_phonon_percent_of_heat_carrying_phonons_scattering": 4, "tunnelling_percent_of_conductivity": 1}, "structure": {"cell": {"a": 6.172}, "sites": [["Pd", "4a", 0.0109, 0.0109, 0.0109], ["Sn", "4a", 0.3845, 0.3845, 0.3845], ["S", "4a", 0.6215, 0.6215, 0.6215]], "relaxed_in": "r²SCAN", "starting_structure": "a calculated one, made by putting other elements into a structure from the Materials Project or the Crystallography Open Database and relaxing it with the learned potential PET-OMat"}, "ground_state": {"method": "r²SCAN", "program": "dft", "energy_above_hull_meV_per_atom": 0, "magnetic_order": "none"}, "notes_on_the_results": {"notes": ["The conductivity would be 5% higher without four-phonon scattering, and 2% lower in the relaxation-time approximation.", "Our own correction for the longest sound waves, which phono3py's mesh samples poorly, gives 12% of the conductivity.", "By the fitted force constants, the lowest optical mode at Γ is 84 cm⁻¹, with 76% of its kinetic energy on Sn and 15% on Pd; and the lowest mode of the waves that double the cell, at X, is 58 cm⁻¹, moving the atoms mostly across the wavevector, with 54% of its kinetic energy on Sn and 37% on Pd. A mode can be low because its atoms are heavy, so these shares needn't show which atom is held most loosely.", "A separate calculation of its harmonic spectrum, by frozen waves, found no imaginary mode at its own wavevectors.", "The remaining notes are on the crystal's structure and ground state.", "Learned potentials relaxed some other structures of this formula and put them higher, and DFT didn't calculate them, so one may still be lower.", "In r²SCAN, a gap as narrow as this crystal's is often half the real one, or less."]}, "run_times": {"this_property": ["Drawing of randomly displaced supercells: 2 s on 4 vCPUs (AMD EPYC).", "r²SCAN single point, 94 runs: from 10 s (36 atoms, 24 k-points) to 1.8 min (60 atoms, 48 k-points) on 16 vCPUs, summing to 65 min.", "r²SCAN DFPT permittivity and Born charges with their ground state (12 atoms, 250 k-points, 686-point k-mesh for the density and further k-points of its own for the field's response): 80 s on 16 vCPUs (Intel Xeon).", "phono3py and FourPhonon, phonon Boltzmann transport with three-phonon scattering and randomly sampled four-phonon processes, after a fit of force constants to given forces (12 atoms, 729 three-phonon q-points): 81 s on 16 vCPUs (Intel Xeon).", "Together these used 18 vCPU-hours."]}}